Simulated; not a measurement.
{"formula": "Ba2BiInSe5", "space_group": "Cmc2_1", "property": "point defect", "of": {"defect": "Bi on Ba's site", "site": ["Ba", "4a", 0, 0.1134, 0]}, "method": {"name": "r²SCAN+rVV10 supercell at one k-point, searched from several starting structures in PBEsol, corrected for its size, and set against HSE06's band edges", "program": "VASP 6.6.1, with our DFT code for the band edges and the permittivity, and pydefect 0.10.1 for the correction", "known_error": "This sort of defect wasn't checked systematically, but donors' levels deeper than 0.1 eV were 0.4 eV from measured ones on average, and anion vacancies' 0.6 eV; formation energies were 0.5 eV off for Schottky and Frenkel pairs, nearly all in halides, and a like calculation of neutral oxygen vacancies was 0.8 eV off."}, "notes": ["Charges from +3 to +1 were calculated, in a supercell of 54 atoms whose images lie 11.5 Å apart. There, at one mean-value k-point, away from Γ, VASP relaxed eleven defect structures with PBEsol, and then, with r²SCAN+rVV10, the best at each charge that the defect held. A relaxation stops, often at its first step in the second functional, once it is predicted to gain under 4 meV more in the first or 8 meV in the second, and that gain is counted. One that runs out of steps may have up to 50 meV left. The size correction (after Kumagai and Oba) uses a static permittivity of 16 to 37 by axis. Of two sites it is on the one that is lowest at a charge of +3, by 0.22 eV in PBEsol. Its other charges were started only there, and on another site its levels may differ.", "Only the nearest neighbours are listed, so longer bonds may be left out."], "caution": "Some of these results are doubtful; see the notes after them.", "structure": {"cell": {"a": 4.325, "b": 19.093, "c": 13.23}, "sites": [["Ba", "4a", 0, 0.1134, 0], ["Ba", "4a", 0, 0.129, 0.3735], ["Bi", "4a", 0, 0.2163, 0.6632], ["In", "4a", 0, 0.442, 0.2438], ["Se", "4a", 0, 0.045, 0.6322], ["Se", "4a", 0, 0.2847, 0.0177], ["Se", "4a", 0, 0.3125, 0.32], ["Se", "4a", 0, 0.3585, 0.6843], ["Se", "4a", 0, 0.4957, 0.914]], "relaxed_in": "r²SCAN+rVV10", "starting_structure": "a measured one from the Crystallography Open Database"}, "values": {"host_band_gap_eV": 1.78, "stable_charges": [1, 0], "further_charges_may_be_stable": true, "transition_levels": [{"charges": "+1/0", "above_valence_band_eV": 1.77, "below_conduction_band_eV": 0.01, "kind": "shallow donor"}], "formation_energy_with_fermi_level_at_valence_band_top_eV": {"+1": -0.72, "0": 1.05}, "formation_energy_with_fermi_level_in_mid_gap_eV": 0.17, "growth_for_these_energies": {"favours_the_defect": "most", "chemical_potentials_from_elements_at_0_K_eV": {"Bi": 0.0, "Ba": -4.33}, "in_equilibrium_with": ["elemental Bi", "solid BaBi₂Se₄ (structure by analogy)", "solid BaIn₂Se₄ from the Materials Project"]}, "opposite_growth": {"chemical_potentials_from_elements_at_0_K_eV": {"Bi": -1.25, "Ba": -4.65}, "in_equilibrium_with": ["solid BaSe from the Materials Project", "solid Ba₂In₂Se₅ from the Materials Project", "solid BaSe₃ from the Materials Project"], "adds_to_formation_energy_eV": 0.93}}, "ground_state": {"method": "r²SCAN+rVV10", "program": "our DFT code", "energy_above_hull_meV_per_atom": 0, "magnetic_order": "none"}, "notes_on_the_results": {"notes": ["Aligned by the mean electrostatic potential, HSE06's valence-band top lies 0.20 eV below r²SCAN+rVV10's, and its conduction-band bottom 0.18 eV above r²SCAN+rVV10's, whose gap is 1.40 eV with the supercell's settings. These values leave out spin–orbit coupling, which narrows the ground state's gap by 0.10 eV. Unless it is said below, a deep level stays put while those edges move, so its depth changes by that edge's shift.", "The level (+1/0) is shallow: no supercell had that charge, and a hydrogen-like model with a calculated band mass of 0.24 free-electron masses binds it by under 0.01 eV.", "At a charge of +1, it has 7 Se at 2.85 to 3.50 Å, where Ba had 8 Se at 3.28 to 3.51 Å (of which 1 Se is now 3.87 Å away), and lies 0.4 Å off the site.", "No run was made at a charge of 0, so a deeper state there isn't ruled out. No run was made at a negative charge, since the search stops where PBEsol shows no level of the defect's own for more electrons, so such a state isn't ruled out.", "With the Fermi level less than 0.72 eV above the valence-band top its energy is below zero, so it would form until it had pushed the Fermi level back.", "The remaining notes are on the crystal's structure and ground state.", "Spin–orbit coupling narrows the gap in r²SCAN+rVV10 little, if at all. In our tests on such compounds of Pb, Bi or Po, that gap was typically 20 to 30% narrower than HSE06's, which may itself be too wide."]}, "run_times": {"this_property": ["Our DFT code, r²SCAN single point, 2 runs (18 atoms): 53 s (20 k-points) and 2.5 min (80 k-points) on 4 vCPUs (Intel Xeon).", "Our DFT code, r²SCAN single point with band energies (18 atoms, 20 k-points, bands at 48 k-points): 37 s on 16 vCPUs (AMD EPYC).", "Our DFT code, r²SCAN single point with band energies, 3 runs (18 atoms): from 70 s (20 k-points, bands at 6 k-points) to 82 s (60 k-points, bands at 4 k-points) on 4 vCPUs (Intel Xeon), summing to 3.9 min.", "Our DFT code, HSE06 single point with band energies (18 atoms, 24 k-points, bands at 1 k-point): 3.5 min on 32 vCPUs (AMD EPYC).", "Our DFT code, r²SCAN DFPT Γ-point phonons, permittivity and Born charges with their ground state (18 atoms, 40 k-points, further k-points of its own for the field's response): 18 min on 4 vCPUs (Intel Xeon 6975P-C).", "pydefect, finite-size charge corrections, 12 runs: 2 to 4 s each on 4 vCPUs, summing to 34 s.", "Its runs, timed or not, include those on the perfect crystal, and any on an element, but not those behind its hull of competing phases."]}}